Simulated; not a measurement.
{"formula": "ScZr3", "space_group": "Pmmn", "property": "electric field gradients and quadrupole couplings", "method": {"name": "r²SCAN", "program": "dft", "known_error": "In our tests on 74 crystals, 83 quadrupole couplings of various elements lay typically 10% from the measured ones, and within 25% four times in five, though small ones can be far off."}, "notes": ["The gradients are for atoms at rest. Vzz is the tensor's principal value of largest size. A coupling is the size of eQVzz/h, for the isotope's tabulated quadrupole moment Q (Stone, IAEA, INDC(NDS)-0833, 2021). A site's number counts its element's sites in the structure's order."], "caution": "Some of these results are doubtful; see the notes after them.", "structure": {"origin_choice": 2, "cell": {"a": 5.121, "b": 6.518, "c": 5.65}, "sites": [["Sc", "2a", 0.25, 0.25, 0.1648], ["Zr", "2b", 0.25, 0.75, 0.1669], ["Zr", "4e", 0.25, 0.0013, 0.6674]], "relaxed_in": "r²SCAN", "starting_structure": "a calculated one from the Open Quantum Materials Database"}, "values": {"sites": {"Sc": {"Vzz_1e21_V_per_m2": 1.96, "asymmetry": 0.18, "Vzz_axis": "along a", "isotope": "45Sc", "quadrupole_coupling_size_MHz": 10.4, "highest_NQR_line_MHz": 2.23}, "Zr1": {"Vzz_1e21_V_per_m2": 5.29, "asymmetry": 0.65, "isotope": "91Zr", "quadrupole_coupling_size_MHz": 22.5, "highest_NQR_line_MHz": 6.32}, "Zr2": {"Vzz_1e21_V_per_m2": 5.53, "asymmetry": 0.24, "isotope": "91Zr", "quadrupole_coupling_size_MHz": 23.5, "highest_NQR_line_MHz": 6.98}}}, "ground_state": {"method": "r²SCAN", "program": "dft", "energy_above_hull_meV_per_atom": 10, "magnetic_order": "none"}, "notes_on_the_results": {"notes": ["At Zr1 and Zr2, a coarser mesh of k-points may change the gradient by up to a quarter, or by 0.04 × 10²¹ V/m² where it is small."]}, "run_times": {"this_property": ["r²SCAN single point with electric field gradients, 2 runs (8 atoms): 10 s (1,008 k-points) and 19 s (2,112 k-points) on 16 vCPUs (AMD EPYC)."]}}